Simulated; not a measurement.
{"formula": "Ag2CdSiTe4", "space_group": "I-42m", "property": "surface energy and band edges", "of": {"face": "(1 1 2)", "terminations": ["Te, with Ag2CdSi at 2.53 Å beneath it as cut", "2 Te, with Te at 0.11 Å beneath it as cut"]}, "method": {"name": "r²SCAN+rVV10 on a slab, with HSE06 for the band edges that are marked so", "program": "dft", "known_error": "In our tests on ten faces, ionisation energies were on average 0.4 eV off in HSE06 and 0.8 in r²SCAN, and up to 1.1 and 1.7 too low (MgO), and seven faces' affinities 0.3 and 0.4 eV off on average, and up to 0.9 and 1.2; the surface energy is untested."}, "notes": ["The cut breaks 5.9 Ag–Te (2.75 Å) and 2.9 Cd–Te (2.86 Å) bonds per nm², for the two new faces together.", "The slab's two sides differ, so its energy and stress are their means, and any pair of numbers is in the order of the terminations.", "The slab is bare and stoichiometric. A learned potential (PET-OMat) chose its cut and starting positions, from which r²SCAN+rVV10 relaxed it, with its middle held. A reconstruction may have been missed.", "The remaining notes are on the crystal's structure and ground state.", "r²SCAN+rVV10 puts Cu's and Ag's filled d levels too high, so such a compound's gap is typically 0.6 to 1.1 eV too narrow, and can close.", "With spin–orbit coupling a gap in r²SCAN+rVV10 is usually too narrow, so it needn't be nearer the real one than the gap without."], "caution": "Some of these results are doubtful; see the notes after them.", "values": {"mean_surface_energy_J_per_m2": 0.48, "ionisation_energy_eV": [5.83, 5.33], "electron_affinity_eV": [5.17, 4.68], "ionisation_energy_hse06_eV": [6.13, 5.64], "electron_affinity_hse06_eV": [5.02, 4.52], "mean_tensile_surface_stress_averaged_over_directions_N_per_m": -0.1, "outer_atoms_move_out_from_slab_middle_A": [{"Te": 0.14}, {"Te": 0.26}]}, "structure": {"cell": {"a": 6.269, "c": 12.613}, "sites": [["Ag", "4d", 0, 0.5, 0.25], ["Cd", "2a", 0, 0, 0], ["Si", "2b", 0, 0, 0.5], ["Te", "8i", 0.2276, 0.2276, 0.3785]], "relaxed_in": "r²SCAN+rVV10", "starting_structure": "a calculated one, made by putting other elements into a structure from the Materials Project or the Crystallography Open Database and relaxing it with the learned potential PET-OMat", "slab": {"atoms": 40, "thickness_A": 18.1, "surface_cell": {"a": 7.71, "b": 8.87, "gamma": 90.0}}}, "ground_state": {"method": "r²SCAN+rVV10", "program": "dft", "energy_above_hull_meV_per_atom": 13, "magnetic_order": "none"}, "notes_on_the_results": {"notes": ["The values leave out spin–orbit coupling, which takes the crystal's gap from 0.66 to 0.47 eV, and can move both band edges.", "Another cut of this face, which the learned potential puts about as low or lower, wasn't calculated to the end or failed a check."]}, "run_times": {"this_property": ["The learned potential PET-OMat, first guess at the structure, which DFT may not use (8 atoms): 7 s on 4 vCPUs (AMD EPYC).", "The learned potential PET-OMat, screening and relaxations of candidate slabs, 3 runs (at most 128 atoms): from 50 s (1 face) to 3.1 min (13 faces) on 16 vCPUs, summing to 5.8 min.", "r²SCAN+rVV10 relaxation in a fixed cell (16 atoms, 16 k-points, cell with vacuum, 5 steps): 62 s on 4 vCPUs (Intel Xeon 6975P-C).", "r²SCAN+rVV10 relaxation in a fixed cell, 6 runs (cell with vacuum): from 35 s (24 atoms, 16 k-points, 6 steps) to 3.2 min (64 atoms, 6 k-points, 7 steps) on 16 vCPUs (AMD EPYC), summing to 11 min.", "r²SCAN+rVV10 single point, 8 runs: from 23 s (16 atoms, 9 k-points, cell with vacuum) to 65 s (16 atoms, 80 k-points) on 4 vCPUs, summing to 5.9 min.", "r²SCAN+rVV10 single point, 16 runs: from 15 s (24 atoms, 25 k-points, cell with vacuum) to 6.0 min (80 atoms, 28 k-points, cell with vacuum) on 16 vCPUs (AMD EPYC), summing to 32 min.", "r²SCAN+rVV10 single point with band energies, 3 runs (cell with vacuum): from 37 s (24 atoms, 25 k-points, bands at 16 k-points) to 6.9 min (64 atoms, 12 k-points, bands at 17 k-points) on 16 vCPUs (AMD EPYC), summing to 9.3 min.", "r²SCAN+rVV10 single point with band energies (8 atoms, 75 k-points, bands at 1 k-point): 9 s on 4 vCPUs (AMD EPYC).", "HSE06 single point with band energies (8 atoms, 75 k-points, bands at 2 k-points): 43 s on 16 vCPUs (AMD EPYC).", "HSE06 single point, 3 runs: from 30 s (8 atoms, 75 k-points) to 18 min (24 atoms, 6 k-points, cell with vacuum) on 16 vCPUs (AMD EPYC), summing to 22 min.", "HSE06 single point (48 atoms, 6 k-points, cell with vacuum): 39 min on 32 vCPUs (AMD EPYC).", "Together these used 43 vCPU-hours.", "These runs were for 5 cuts of its faces together."]}}